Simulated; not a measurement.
{"formula": "Pb2TiO4", "space_group": "Pnma", "property": "vacancy", "of": {"defect": "Pb vacancy", "charge": 0}, "method": {"name": "r²SCAN supercell, relaxed in a fixed cell", "program": "dft", "known_error": "In 25 pure metals the vacancy's energy was 0.3 eV from the measured one on average and up to 1.1 eV off, and five vacancies other than O's in compounds with a gap were 0.2 to 1.1 eV too low; no alloy or metallic compound was checked, and of magnetic compounds only two oxides, whose O vacancies were 0.3 and 0.9 eV too high."}, "notes": ["Only the neutral defect was calculated, though in a crystal with a gap a charged one may cost less.", "An element's sites are numbered in the order in which the structure lists them.", "The values leave out spin–orbit coupling.", "The remaining notes are on the crystal's structure and ground state.", "The gap in r²SCAN is typically 20 to 30% too narrow, by our tests.", "With spin–orbit coupling a gap in r²SCAN is usually too narrow, so it needn't be nearer the real one than the gap without."], "caution": "The crystal's structure or ground state is in some doubt; see the notes after the results.", "values": {"formation_energy_with_its_atom_put_in_its_element_eV": null, "element_as": null, "change_of_net_moment_muB": null}, "structure": {"cell": {"a": 11.866, "b": 7.437, "c": 5.643}, "sites": [["Pb", "4a", 0, 0, 0], ["Pb", "4c", 0.2194, 0.25, 0.4924], ["Ti", "4c", 0.4015, 0.25, 0.9314], ["O", "4c", 0.0416, 0.25, 0.708], ["O", "4c", 0.4111, 0.25, 0.2548], ["O", "8d", 0.1672, 0.5589, 0.2909]], "relaxed_in": "r²SCAN", "starting_structure": "a calculated one from the Alexandria database"}, "ground_state": {"method": "r²SCAN", "program": "dft", "energy_above_hull_meV_per_atom": 104, "magnetic_order": "none"}, "notes_on_the_results": {"notes": ["Its energy isn't settled. Of the 81 atoms over 5.1 Å away, it moves 32 by more than the 0.5 Å that is allowed. The largest such move is O's 0.77 Å, so the supercell may be too small for it, or the crystal unstable. The crystal itself has a lower form, into which the defect lets it relax. With the atom put back, the supercell of 112 atoms relaxes to 14 meV per atom under the crystal, or 1.55 eV in all. There O has moved furthest, by 0.79 Å, and to within 0.1 Å the space group is P-1. In a supercell of 112 atoms that repeats every 13.5 Å, the calculation gave 3.03 eV for the vacancy on Pb1, against fcc Pb (space group Fm-3m). The vacancy is set against the supercell relaxed without it, which lies 1.55 eV under the undistorted crystal. A lone vacancy's energy in this crystal may be very different, so nothing here counts as a value. A learned potential (PET-OMat) finds the crystal itself ready to distort, as DFT does, so DFT started from the undistorted crystal. There was no general search for other minima, and one may be lower. Four further starting structures for DFT, on one of the sites, had a new bond between two of the vacancy's anions. Those gave no clearly lower form.", "The remaining notes are on the crystal's structure and ground state.", "Another structure of this formula, one built by analogy in space group P4_2/mbc, lies 84 meV per atom below the crystal."]}, "run_times": {"this_property": ["The learned potential PET-OMat, relaxations of a supercell with a vacancy (111 atoms, 2 defect positions): 2.8 min on 16 vCPUs (Intel Xeon).", "r²SCAN relaxation in a fixed cell, 7 runs (4 k-points): from 65 s (112 atoms, 8 steps) to 4.2 min (111 atoms, 27 steps) on 16 vCPUs, summing to 18 min.", "r²SCAN single point, 15 runs: from 43 s to 2.9 min (both of those: 111 atoms, 4 k-points, spin-polarised) on 16 vCPUs, summing to 21 min.", "r²SCAN single point, 2 runs (28 atoms): 15 s (16 k-points) and 37 s (32 k-points) on 4 vCPUs (Intel Xeon).", "Together these used 11 vCPU-hours.", "Its runs, timed or not, include those on the perfect crystal, but not any shared ones behind its element's energy."]}}